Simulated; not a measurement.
{"formula": "Cu2ScO4", "space_group": "I4_1/a", "property": "relaxed structure and formation energy", "method": {"name": "r²SCAN", "program": "dft", "known_error": "On oxides and halides in our tests, it missed measured formation enthalpies by 0.07 eV per atom and volumes by 1% on average. Its competing phases and elements may have used any of our builds. Put on one zero, their energies agreed within 0.13 meV per atom in nine of ten, but about one magnetic run in fifty ended in another state."}, "notes": ["A learned potential took the relaxation's first steps, and DFT finished it. No distortion of lower symmetry was looked for, except any that an order of spins or orbitals brings, so the crystal may be unstable against one.", "The hull is built from a list of measured and predicted phases of these elements, in the same method. Most of those were relaxed by a learned potential and then loosely by DFT, which in a few left the potential's cell as it was.", "In our tests the cohesive energies of 22 transition metals missed by 0.4 eV per atom on average, and a compound carries its elements' errors in proportion.", "The formation energy is relative to fcc Cu, hcp Sc (ferromagnetic in r²SCAN, unlike the real metal; the moments lower that metal by about 40 meV per Sc atom) and O₂ molecules.", "r²SCAN can choose the wrong magnetic order, or give one to a crystal that really has none."], "caution": "Some of these results are doubtful; see the notes after them.", "structure": {"origin_choice": 2, "cell": {"a": 5.434, "c": 9.365}, "sites": [["Cu", "8c", 0, 0, 0], ["Sc", "4b", 0, 0.25, 0.625], ["O", "16f", 0.1547, 0.0546, 0.8219]], "relaxed_in": "r²SCAN", "before_relaxation": {"source": "a calculated one from the Alexandria database", "space_group": "I4_1/a", "origin_choice": 2, "cell": {"a": 5.493, "c": 9.441}, "sites": [["Cu", "8c", 0, 0, 0], ["Sc", "4b", 0, 0.25, 0.625], ["O", "16f", 0.1558, 0.0562, 0.8214]]}}, "values": {"formation_energy_eV_per_atom": -1.817, "energy_above_hull_meV_per_atom": 5, "cohesive_energy_eV_per_atom": 5.13, "band_gap_eV": 0.38, "gap_is_direct": false, "least_direct_gap_eV": 0.43, "density_g_per_cm3": 5.67, "volume_Å3_per_atom": 9.88, "magnetic_order": "antiferromagnetic", "kind_of_order_is_decided_in_this_method": true, "net_moment_μB_per_formula_unit": 0.0, "dimensions_of_bonding": 3, "is_polar": false, "nearest_neighbours_Å": {"Cu–O": 1.86, "Sc–O": 2.21}, "neighbours": {"Cu": "4 O (2 at 1.86 and 2 at 1.89 Å) and 2 Cu at 2.72 Å [CuO₄ square, angles 83 to 97°]", "Sc": "8 O (4 at 2.21 and 4 at 2.29 Å) [distorted ScO₈ triangular dodecahedron]", "O": "2 Cu at 1.86 and 1.89 Å (108° apart) and 2 Sc at 2.21 and 2.29 Å"}, "shortest_distances_of_other_pairs_Å": {"Cu–Sc": 3.26, "Sc–Sc": 3.59}, "lowest_mixture_of_other_formulas": [{"formula": "Cu3O4", "space_group": "P2_1/c", "share_of_atoms": 0.5, "formation_energy_eV_per_atom": -0.668, "structure_is_by_analogy": true}, {"formula": "Sc2O3", "space_group": "Ia-3", "share_of_atoms": 0.357, "formation_energy_eV_per_atom": -3.857, "structure_is_from": "the Materials Project"}, {"formula": "CuO", "space_group": "C2/c", "share_of_atoms": 0.143, "formation_energy_eV_per_atom": -0.771, "structure_is_from": "the Materials Project"}], "energy_above_that_mixture_meV_per_atom": 5}, "notes_on_the_results": {"notes": ["Through its 4 O, Cu shares edges with 2 Sc, and corners with 4 Cu (Cu–O–Cu 108°) and 4 Sc. Through its 8 O, Sc shares edges with 4 Cu and 4 Sc, and corners with 8 Cu.", "Another structure of this formula, one from the Materials Project in space group C2/c, is level with the crystal, and has nearly the same volume.", "The relaxed crystal is itself among the listed phases, one built by analogy with a form of LuCu₂O₄.", "In its magnetic order, a distortion strains the crystal by up to 2.2% and shifts atoms by up to 0.04 Å, which is averaged out in the structure that is given. Before that averaging, half of Cu has 4 O (2 at 1.82 and 2 at 1.85 Å) and half has 4 O (2 at 1.90 and 2 at 1.93 Å).", "The band gap is indirect, from a point near k = (0.25, 0.02, 0.79) to the zone-boundary point k = (0, 0, 1). The least direct gap lies at a point near k = (0.18, 0.05, 0.89). Here k is in the reciprocal axes of the conventional cell.", "Without a U, the gap in r²SCAN of a compound with moments on an open d shell can be several times too narrow."]}, "run_times": {"relaxation_and_ground_state": ["The learned potential PET-MAD, first guess at the structure, which DFT may not use (14 atoms): 10 s on 4 vCPUs (Intel Xeon).", "r²SCAN single point, 4 runs (14 atoms): from 9 s (75 k-points, spin-polarised) to 16 s (6×6×6 k-mesh, spin-polarised, light settings) on 4 vCPUs (AMD EPYC), summing to 47 s.", "r²SCAN single point, 8 runs (spin-polarised): from 9 s (14 atoms, 6×6×6 k-mesh, light settings) to 46 s (28 atoms, 108 k-points, light settings) on 16 vCPUs (AMD EPYC), summing to 2.5 min.", "r²SCAN relaxation, 2 runs (14 atoms, 300 k-points, spin-polarised): 10 s (4 steps) and 36 s (9 steps) on 16 vCPUs (AMD EPYC).", "r²SCAN single point (14 atoms, 6×6×6 k-mesh, spin-polarised, light settings): 12 s on 16 vCPUs (AMD EPYC).", "r²SCAN single point with band energies, 3 runs (14 atoms, 288 k-points, spin-polarised): from 17 s (bands at 60 k-points) to 32 s (bands at 436 k-points) on 16 vCPUs (AMD EPYC), summing to 70 s.", "Together these used 78 vCPU-minutes."]}}